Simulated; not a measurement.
{"formula": "CaC6", "space_group": "R-3m", "property": "Seebeck coefficient against doping and temperature", "of": {"carriers": "holes"}, "method": {"name": "Boltzmann equation at a constant relaxation time, on r²SCAN's bands with spin–orbit coupling", "program": "The DFT code and BoltzTraP2 26.3.1", "known_error": "In our tests on six undoped semimetals at 300 K, it had the wrong sign in four, and missed the measured coefficients by 9 to 177 μV/K. In later tests with the DFT code on ScAs and WSi₂, whose bands overlap by over 1 eV, it had the right signs, and missed their small coefficients by up to 7 μV/K. Our only test on a doped crystal whose bands overlap by over 0.1 eV in r²SCAN was Cu₃SbSe₄, which is really a semiconductor, and there it missed measured coefficients by up to 340 μV/K."}, "notes": ["Each mass is that of one parabolic band with as many holes and the same conductivity or Seebeck coefficient. Those are of the holes alone, and count the undoped crystal's own among them. The Seebeck mass is null where no such band was found.", "The values without an axis are for grains of all orientations side by side.", "While one sign of carrier conducts, the coefficient depends on how the relaxation time changes with energy, and not on its length. The second set of values has scattering in proportion to the density of states, which in doped crystals missed measurements by more, nearly always falling short, and sometimes had the wrong sign. Among undoped semimetals it had the measured sign in CoSi, NbP, NbAs, TaAs and ScAs, but on r²SCAN's bands not in Fe₂VAl.", "Doping only moves the Fermi level in the static crystal's bands, which is crude at 10²¹ per cm³. Phonon drag and polarons are left out, and whether the crystal can be so doped or so heated isn't calculated."], "caution": "Some of these results are doubtful; see the notes after them.", "structure": {"cell": {"a": 4.329, "c": 13.371}, "sites": [["Ca", "3a", 0, 0, 0], ["C", "18g", 0.3332, 0, 0.5]], "relaxed_in": "r²SCAN", "starting_structure": "a calculated one from the Materials Cloud three-dimensional crystals database, as copied in the data set Massive Atomic Diversity"}, "values": {"net_doping_per_cm3": [1e+18, 1e+19, 1e+20, 1e+21], "seebeck_coefficient_microvolt_per_K": {"300 K": [-2, -2, -2, -2], "600 K": [-3, -3, -3, -4], "900 K": [-5, -5, -5, -5]}, "seebeck_coefficient_with_scattering_by_density_of_states_microvolt_per_K": {"300 K": [-3, -3, -3, -1], "600 K": [-6, -6, -6, -4], "900 K": [-8, -8, -8, -7]}, "seebeck_coefficient_by_axis_microvolt_per_K": {"a": {"300 K": [-2, -2, -2, -2], "600 K": [-4, -4, -4, -4], "900 K": [-6, -6, -6, -6]}, "c": {"300 K": [2, 2, 2, 1], "600 K": [2, 2, 2, 1], "900 K": [1, 1, 1, 0]}}, "conductivity_over_relaxation_time_1e18_per_ohm_m_s": {"300 K": [740, 740, 730, 730], "600 K": [740, 740, 730, 730], "900 K": [730, 730, 730, 730]}, "conductivity_over_relaxation_time_by_axis_1e18_per_ohm_m_s": {"a": {"300 K": [990, 990, 980, 970], "600 K": [990, 980, 980, 970], "900 K": [980, 980, 980, 970]}, "c": {"300 K": [240, 240, 240, 240], "600 K": [240, 240, 240, 240], "900 K": [240, 240, 240, 240]}}, "undoped_seebeck_coefficient_microvolt_per_K": {"300 K": -2, "600 K": -3, "900 K": -5}, "undoped_seebeck_coefficient_with_scattering_by_density_of_states_microvolt_per_K": {"300 K": -3, "600 K": -6, "900 K": -8}, "undoped_seebeck_coefficient_by_axis_microvolt_per_K": {"a": {"300 K": -2, "600 K": -4, "900 K": -6}, "c": {"300 K": 2, "600 K": 2, "900 K": 1}}, "undoped_conductivity_over_relaxation_time_1e18_per_ohm_m_s": {"300 K": 740, "600 K": 740, "900 K": 730}, "undoped_conductivity_over_relaxation_time_by_axis_1e18_per_ohm_m_s": {"a": {"300 K": 990, "600 K": 990, "900 K": 980}, "c": {"300 K": 240, "600 K": 240, "900 K": 240}}, "undoped_carriers_of_each_sign_per_cm3": {"300 K": 7.9e+21, "600 K": 8e+21, "900 K": 8e+21}, "fermi_level_below_the_valence_band_top_eV": {"300 K": [1.65, 1.65, 1.66, 1.7], "600 K": [1.65, 1.65, 1.66, 1.7], "900 K": [1.65, 1.65, 1.66, 1.7]}, "conductivity_mass_in_electron_masses": {"300 K": [0.55, 0.55, 0.55, 0.58], "600 K": [0.55, 0.55, 0.55, 0.58], "900 K": [0.55, 0.55, 0.56, 0.58]}, "seebeck_mass_in_electron_masses": {"300 K": [null, null, null, null], "600 K": [null, null, null, null], "900 K": [0.23, 0.23, 0.23, 0.2]}, "overlap_of_these_bands_eV": 3.88}, "ground_state": {"method": "r²SCAN", "program": "dft", "energy_above_hull_meV_per_atom": 37, "magnetic_order": "none"}, "notes_on_the_results": {"notes": ["The undoped crystal's own electrons and holes change the coefficient by 10 μV/K or more up to 10²¹ per cm³ at 300 K, up to 10²¹ at 600 K and up to 10²¹ at 900 K, and the second set's often at heavier doping and lower temperature too. Those values, of which some even have their sign reversed, hang on the overlap, and on giving electrons and holes the same relaxation time. r²SCAN can close a real gap. HSE06 gives these bands no gap.", "The bands have an overlap of 3.88 eV, against an overlap of 3.67 eV without spin–orbit coupling. A narrow gap or an overlap can change much with the method, and these results with it.", "Within 0.3 eV of their top, the valence bands have maxima at a point near k = (0.25, 0.37, 1.02) (6 valleys). Here k is in the reciprocal axes of the conventional cell. Valleys with a barrier of under 15 meV between them count as one.", "BoltzTraP2 interpolated the bands from 711 k-points that symmetry leaves distinct, and misses further points in and around the overlap by about 8 meV.", "If the real crystal has a gap, even HSE06 may leave it too narrow or closed, since the structure was relaxed without one, which can move the bonds that set it.", "The undoped values hang on the overlap, and the coefficient above all on the assumption that electrons and holes have the same relaxation time.", "No doping that was calculated gives the coefficient the carriers' own sign, so they have no power factor."]}, "run_times": {"this_property": ["r²SCAN+SOC single point with band energies, 4 runs (7 atoms, 800 k-points): from 7 s (bands at 119 k-points) to 14 s (bands at 284 k-points) on 16 vCPUs (AMD EPYC), summing to 40 s.", "BoltzTraP2, band interpolation and Boltzmann transport (7 atoms, 7 bands, 711 irreducible k-points): 44 s on 4 vCPUs (Intel Xeon).", "BoltzTraP2, band interpolation and search for valleys (7 atoms, 7 bands, 711 irreducible k-points): 37 s on 4 vCPUs (Intel Xeon).", "Together these used 16 vCPU-minutes."]}}